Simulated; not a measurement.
{"formula": "FeAsO4", "space_group": "Imma", "property": "magnetocrystalline anisotropy and orbital moments", "method": {"name": "r²SCAN with spin–orbit coupling, in the projected form, by second variation, without the spins' canting", "program": "dft", "known_error": "On insulators with first-row d³ or high-spin d⁵ ions in our tests, it missed the measured anisotropy by up to 0.35 meV per magnetic atom. On eight of those in the DFT code, second variation missed by up to 0.13 meV, which was half of that crystal's measured value, and gave the wrong sign for one with a tiny anisotropy. r²SCAN has no unique form for spins that can tilt. On 60 random magnets with small cells, in the DFT code but with older PAW data and coarser k-meshes, the spin–orbit part in its multicollinear form, which we trust less, differed from the projected form's by a median of 21%, and had the other sign for 6."}, "notes": ["These values belong to the calculated collinear order, which may well not be the real one, and another order would have others.", "The anisotropy is for 0 K, and includes the dipolar energy. We haven't tested the orbital moments against measurements.", "The remaining notes are on the crystal's structure and ground state.", "A real form can lie above another if it is made at high pressure or temperature. DFT can also misrank two forms, as r²SCAN puts rutile above anatase, and hcp Co above bcc.", "In our tests on oxides, the gap in r²SCAN with a U missed measured ones by 0.5 eV on average, and was about as often too wide as too narrow.", "r²SCAN+U can choose the wrong magnetic order, or give one to a crystal that really has none."], "caution": "Some of these results are doubtful; see the notes after them.", "values": {"anisotropy_constant_MJ_per_m3": 0.033, "anisotropy_energy_meV_per_magnetic_atom": 0.016, "easy_axis": "b", "hard_axis": "a", "direction_is_clear_of_the_known_error": false, "orbital_moments_μB": {"spins along b": {"Fe1": 0.015, "Fe2": 0.015}, "spins along c": {"Fe1": 0.015, "Fe2": 0.014}}}, "structure": {"cell": {"a": 10.82, "b": 13.55, "c": 6.554}, "sites": [["Fe", "4a", 0, 0, 0], ["Fe", "8g", 0.25, 0.136, 0.25], ["As", "4e", 0, 0.25, 0.0692], ["As", "8g", 0.25, 0.5731, 0.25], ["O", "8h", 0, 0.1447, 0.9373], ["O", "8i", 0.1275, 0.25, 0.2245], ["O", "16j", 0.1361, 0.0156, 0.2093], ["O", "16j", 0.2185, 0.1395, 0.5449]], "relaxed_in": "r²SCAN+U (U = 2.5 eV on Fe)", "starting_structure": "a measured one from the Crystallography Open Database"}, "ground_state": {"method": "r²SCAN+U", "program": "dft", "energy_above_hull_meV_per_atom": 13, "magnetic_order": "antiferromagnetic"}, "notes_on_the_results": {"notes": ["In the calculated order, spins are opposed in all of the Fe2–Fe2 pairs at 3.09 Å and in all of the Fe1–Fe2 pairs at 3.66 Å. An element's sites are numbered as they come in the structure. The real crystal's pattern can be another.", "Spin–orbit coupling is added to the collinear state by second variation. In r²SCAN the spin moments within atomic spheres are Fe1 ±3.95, Fe2 ±3.91, O1 ±0.09, O4 ±0.11 μB. This calculation leaves out the U, so its moments and gap differ from the ground state's. Without spin–orbit coupling, and on a rough k-mesh, the gap is about 1.6 eV.", "The easiest direction comes out as b. Spins along c cost 0.0165 meV per magnetic atom more, and along a, the hardest, 0.0485. The barrier between the first two is K = 0.0329 MJ/m³. K is less than semilocal functionals usually miss by in an insulator, so which direction is easier isn't settled.", "In meV per magnetic atom, the energy along c less that along b is made of +0.054 from spin–orbit coupling in second variation and −0.037 from the dipolar fields between the atoms (without a sample's shape). Half the change in each element's spin–orbit energy is Fe +0.035, As +0.000, O +0.017. That splits what two elements cause together equally between them, and would add up to the first part if second order were exact.", "Orbital moments are means over a site's atoms, projected on orthogonalised (Löwdin) atomic orbitals, in second variation, and positive where parallel to the atom's spin.", "The dipolar part is summed over the spin density of the run without spin–orbit coupling. It leaves out each atom's field on itself, taking an atom to be all the points that lie nearest to it. With touching spheres as the atoms, it would be −0.036 meV per magnetic atom, in place of −0.037.", "In its projected form, r²SCAN sees the spin density only along the direction that is being tested, so a tilt of the spins away from that direction has no exchange field. Symmetry lets the spins cant when they lie along some of these directions. The projected form leaves out the energy of that canting, which can exceed the whole anisotropy, and reverse its sign. Second variation in the multicollinear form, which includes canting but can also give an ion a false anisotropy, above all one of spin ½, would make the whole energy along c less that along b +0.076 meV per magnetic atom, in place of +0.016.", "The finest k-mesh has 144 points, with a smearing of 0.05 eV. The directions are compared by their free energies at that smearing. The PAW data and the cutoff, of 594 eV, are the defaults of the DFT code.", "The remaining notes are on the crystal's structure and ground state.", "The crystal lies 13 meV per atom above another structure of this formula, one from our own calculations in space group Pbcn."]}, "run_times": {"this_property": ["r²SCAN single point (72 atoms, 18 k-points, spin-polarised): 25 s on 16 vCPUs (Intel Xeon).", "NumPy and SciPy, dipolar sum over the spin density: 40 s on 16 vCPUs (Intel Xeon).", "r²SCAN single point with force-theorem magnetic anisotropy, continued from the converged state, 3 runs (72 atoms, 18 k-points, spin-polarised): from 2.7 min to 9.1 min (144-point k-mesh for the non-self-consistent bands) on 16 vCPUs (Intel Xeon), summing to 20 min.", "Together these used 5.6 vCPU-hours."]}}